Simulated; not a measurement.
{"formula": "Ti3MnRu2", "space_group": "P4/mmm", "property": "relaxed structure and formation energy", "method": {"name": "r²SCAN", "program": "dft", "known_error": "On magnetic metals in our tests, it missed measured formation enthalpies by 0.08 eV per atom and volumes by 2% on average. Its competing phases and elements may have used any of our builds. Put on one zero, their energies agreed within 0.13 meV per atom in nine of ten, but about one magnetic run in fifty ended in another state."}, "notes": ["A learned potential took the relaxation's first steps, and DFT finished it. No distortion of lower symmetry was looked for, except any that an order of spins or orbitals brings, so the crystal may be unstable against one.", "The hull is built from a list of measured and predicted phases of these elements, in the same method. Most of those were relaxed by a learned potential and then loosely by DFT, which in a few left the potential's cell as it was.", "In our tests the cohesive energies of 22 transition metals missed by 0.4 eV per atom on average, and a compound carries its elements' errors in proportion.", "The states at the Fermi level are averaged over about 0.1 eV.", "A label such as Ti1 counts that element's sites, in the structure's order.", "The formation energy is relative to ω-Ti (lower in r²SCAN than its usual form), antiferromagnetic δ-Mn (lower in r²SCAN than its usual form) and hcp Ru.", "Our list of phases has no other structure of this formula, so none was compared.", "r²SCAN can give a metal moments that are too large, or that the real one lacks, and can choose the wrong order."], "structure": {"cell": {"a": 3.06, "c": 9.234}, "sites": [["Ti", "1a", 0, 0, 0], ["Ti", "2g", 0, 0, 0.331], ["Mn", "1d", 0.5, 0.5, 0.5], ["Ru", "2h", 0.5, 0.5, 0.1661]], "relaxed_in": "r²SCAN", "before_relaxation": {"source": "a calculated one from the Open Quantum Materials Database", "space_group": "P4/mmm", "cell": {"a": 3.038, "c": 9.122}, "sites": [["Ti", "1a", 0, 0, 0], ["Ti", "2g", 0, 0, 0.3411], ["Mn", "1d", 0.5, 0.5, 0.5], ["Ru", "2h", 0.5, 0.5, 0.1684]]}}, "values": {"formation_energy_eV_per_atom": -0.605, "energy_above_hull_meV_per_atom": 2, "cohesive_energy_eV_per_atom": 5.58, "band_gap_eV": 0.0, "states_at_fermi_level_per_eV_per_atom": 0.31, "unenhanced_sommerfeld_coefficient_mJ_per_K2_per_mol_of_atoms": 0.74, "density_g_per_cm3": 7.7, "volume_Å3_per_atom": 14.41, "magnetic_order": "antiferromagnetic", "kind_of_order_is_decided_in_this_method": true, "net_moment_μB_per_formula_unit": 0.0, "dimensions_of_bonding": 3, "is_polar": false, "nearest_neighbours_Å": {"Ti–Ru": 2.65, "Ti–Mn": 2.67}, "neighbours": {"Ti1": "8 Ru at 2.65 Å and 6 Ti at 3.06 Å", "Ti2": "4 Ru at 2.65 Å, 4 Mn at 2.67 Å and 6 Ti (5 at 3.06 and 1 at 3.12 Å)", "Mn": "8 Ti at 2.67 Å, 4 Mn at 3.06 Å and 2 Ru at 3.08 Å", "Ru": "8 Ti at 2.65 Å, 5 Ru (4 at 3.06 and 1 at 3.07 Å) and 1 Mn at 3.08 Å"}, "lowest_mixture_of_other_formulas": [{"formula": "Ti6MnRu5", "space_group": "Immm", "share_of_atoms": 0.667, "formation_energy_eV_per_atom": -0.727, "structure_is_from": "Alexandria"}, {"formula": "Ti3Mn2Ru", "space_group": "P4/mmm", "share_of_atoms": 0.333, "formation_energy_eV_per_atom": -0.368, "structure_is_from": "Alexandria"}], "energy_above_that_mixture_meV_per_atom": 2}, "notes_on_the_results": {"notes": ["The relaxed crystal is itself among the listed phases, one from OQMD."]}, "run_times": {"relaxation_and_ground_state": ["The learned potential PET-OMat, first guess at the structure, which DFT may not use (6 atoms): 8 s on 4 vCPUs (Intel Xeon).", "r²SCAN single point, 14 runs: from 7 s (6 atoms, 486 k-points, light settings) to 33 s (12 atoms, 324 k-points, spin-polarised, light settings) on 4 vCPUs (AMD EPYC), summing to 3.8 min.", "r²SCAN single point, 7 runs (spin-polarised): from 15 s (12 atoms, 300 k-points, light settings) to 57 s (24 atoms, 256 k-points, light settings) on 16 vCPUs (AMD EPYC), summing to 2.8 min.", "r²SCAN relaxation, 12 runs (spin-polarised): from 15 s (6 atoms, 432 k-points, 6 steps) to 44 s (12 atoms, 512 k-points, 6 steps) on 16 vCPUs (AMD EPYC), summing to 5.5 min.", "r²SCAN relaxation (6 atoms, 432 k-points, 6 steps): 12 s on 4 vCPUs (AMD EPYC).", "r²SCAN single point, 8 runs (spin-polarised): from 20 s (6 atoms, 432 k-points, light settings) to 53 s (12 atoms, 294 k-points, light settings) on 4 vCPUs (AMD EPYC), summing to 4.2 min.", "r²SCAN single point (24 atoms, 192 k-points, spin-polarised, light settings): 66 s on 16 vCPUs (AMD EPYC).", "r²SCAN relaxation, 2 runs (12 atoms, 216 k-points, spin-polarised, 6 steps): 2.8 to 3.0 min each on 16 vCPUs (AMD EPYC).", "r²SCAN single point with band energies (12 atoms, 512 k-points, bands at 162 k-points, spin-polarised): 29 s on 16 vCPUs (AMD EPYC).", "Together these used 4.7 vCPU-hours."]}}